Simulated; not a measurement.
{"formula": "ScRu4ZnGa2", "space_group": "P4/mmm", "property": "electric field gradients and quadrupole couplings", "method": {"name": "r²SCAN", "program": "dft", "known_error": "In our tests on 74 crystals, none a known magnet or with a U, 83 quadrupole couplings lay typically 10% from the measured ones, but small ones can be far off, and in four salts with nearly degenerate d orbitals Fe's Mössbauer splittings were mostly 1.6 to 3 times too large."}, "notes": ["The gradients are for atoms at rest. Vzz is the tensor's principal value of largest size. A coupling is the size of eQVzz/h, for the isotope's tabulated quadrupole moment Q (Stone, IAEA, INDC(NDS)-0833, 2021). A site's number counts its element's sites in the structure's order.", "The gradients are those of the magnetic state, whose order, uneven filling of the orbitals or slight distortion can give a site a gradient or an asymmetry that the structure's symmetry forbids. Where it makes a site's atoms differ, the largest is given. An NQR line leaves out the hyperfine field of that order, which would split it."], "caution": "Some of these results are doubtful; see the notes after them.", "structure": {"cell": {"a": 4.309, "c": 6.103}, "sites": [["Sc", "1a", 0, 0, 0], ["Ru", "4i", 0, 0.5, 0.2653], ["Zn", "1d", 0.5, 0.5, 0.5], ["Ga", "1b", 0, 0, 0.5], ["Ga", "1c", 0.5, 0.5, 0]], "relaxed_in": "r²SCAN", "starting_structure": "a calculated one from the Open Quantum Materials Database"}, "values": {"sites": {"Sc": {"Vzz_1e21_V_per_m2": -0.53, "asymmetry": 0.0, "isotope": "45Sc", "quadrupole_coupling_size_MHz": 2.81, "highest_NQR_line_MHz": 0.601}, "Ru": {"Vzz_1e21_V_per_m2": -3.11, "asymmetry": 0.46, "isotope": "101Ru", "quadrupole_coupling_size_MHz": 34.6, "highest_NQR_line_MHz": 10.0}, "Zn": {"Vzz_1e21_V_per_m2": 1.57, "asymmetry": 0.0, "isotope": "67Zn", "quadrupole_coupling_size_MHz": 4.63, "highest_NQR_line_MHz": 1.39}, "Ga1": {"Vzz_1e21_V_per_m2": -1.62, "asymmetry": 0.0, "Vzz_axis": "along c", "isotope": "69Ga", "quadrupole_coupling_size_MHz": 6.7, "highest_NQR_line_MHz": 3.35}, "Ga2": {"Vzz_1e21_V_per_m2": 2.81, "asymmetry": 0.0, "Vzz_axis": "along c", "isotope": "69Ga", "quadrupole_coupling_size_MHz": 11.6, "highest_NQR_line_MHz": 5.81}}}, "ground_state": {"method": "r²SCAN", "program": "dft", "energy_above_hull_meV_per_atom": 69, "magnetic_order": "ferromagnetic"}, "notes_on_the_results": {"notes": ["By Löwdin's projections, Ga1's p orbital along the axis of Vzz holds 0.80 electrons, and the two across it 0.81 each on average; Ga2's p orbital along the axis of Vzz holds 0.82 electrons, and the two across it 0.84 each on average. These counts move charge from anions to cations, so they compare only between sites with like neighbours, and to about 0.03 electron. In our tests an imbalance of under 0.2 electron followed the gradient poorly.", "At Sc, Ru and Zn, a coarser mesh of k-points may change the gradient by up to a quarter, or by 0.04 × 10²¹ V/m² where it is small.", "The remaining notes are on the crystal's structure and ground state.", "DFT often gives a metal weak moments that the real one lacks, so this one's may not be real.", "The ground state leaves out spin–orbit coupling, which is strong on Ru, and can change or remove the moments, and with them the order and any gap."]}, "run_times": {"this_property": ["r²SCAN single point with electric field gradients, 2 runs (8 atoms, spin-polarised): 30 s (1,694 k-points) and 89 s (3,528 k-points) on 16 vCPUs (Intel Xeon).", "r²SCAN single point (8 atoms, 768 k-points, spin-polarised): 88 s on 4 vCPUs (Intel Xeon).", "Together these used 38 vCPU-minutes."]}}